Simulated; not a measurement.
{"formula": "Y4ZnIn", "space_group": "P4/mmm", "property": "magnetic ground state among collinear orders", "method": {"name": "r²SCAN", "program": "dft", "known_error": "On metals with no moment on V to Ni or in an f shell in our tests, it told rightly whether a magnet has a net moment or is an antiferromagnet in 4 of 7, gave moments to 7 of 18 that have no magnetic order, and made weak magnets' moments several times too large. Its competing phases and elements may have used any of our builds. Put on one zero, their energies agreed within 0.13 meV per atom in nine of ten, but about one magnetic run in fifty ended in another state."}, "notes": ["The moments are spins alone, and a site's is that within a sphere whose radius is about 0.4 of its atom's shortest bond.", "A label such as Y1 counts that element's sites, in the structure's order.", "r²SCAN can give a metal moments that are too large, or that the real one lacks, and can choose the wrong order."], "caution": "Some of these results are doubtful; see the notes after them.", "structure": {"cell": {"a": 3.666, "c": 12.418}, "sites": [["Y", "2g", 0, 0, 0.3412], ["Y", "2h", 0.5, 0.5, 0.1399], ["Zn", "1a", 0, 0, 0], ["In", "1d", 0.5, 0.5, 0.5]], "relaxed_in": "r²SCAN", "starting_structure": "a calculated one from the Alexandria database"}, "values": {"magnetic_order": "antiferromagnetic", "kind_of_order_is_decided_in_this_method": true, "net_moment_μB_per_formula_unit": 0.0, "site_moments_μB": {"Y1": [0.34, -0.34], "Y2": [0.25, -0.25]}, "list_of_orders": [{"order": "the ground state's order (spins opposed in all of the Y2–Y2 pairs at 3.53 Å, none of the Y1–Y2 pairs at 3.61 Å and all of the Y1–Y1 pairs at 4.00 Å)", "energy_meV_per_magnetic_atom": -6.9}, {"order": "spins opposed in all of the Y2–Y2 pairs at 3.53 Å, none of the Y1–Y2 pairs at 3.61 Å and none of the Y1–Y1 pairs at 4.00 Å", "energy_meV_per_magnetic_atom": -4.8}, {"order": "weak moments", "energy_meV_per_magnetic_atom": -4.2}, {"order": "parallel spins", "energy_meV_per_magnetic_atom": 0}]}, "ground_state": {"method": "r²SCAN", "program": "dft", "energy_above_hull_meV_per_atom": 53}, "notes_on_the_results": {"notes": ["By their coarse meshes of k-points, the list's energies can be several meV off.", "Spins are opposed in all of the Y2–Y2 pairs at 3.47 Å and in none of the Y1–Y2 pairs at 3.60 Å. The spins form (001) layers 2.5 to 3.9 Å apart, two up and two down.", "This is the lowest state found from 19 collinear starts. The list's distances and energies, per Y, are from rougher runs with fewer k-points, on the structure relaxed from parallel spins. With the two compared states relaxed and with the full k-points, this state lies 10.4 meV per Y below parallel spins. The list leaves out further states, from −0.3 up."]}}